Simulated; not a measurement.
{"formula": "LiPu(HF2)2F2", "space_group": "P2_1/c", "property": "refractive index and optical absorption", "method": {"name": "r²SCAN by independent particles, moved to HSE06's gap, without excitons, local fields, phonons or spin–orbit coupling", "program": "dft", "known_error": "We have no test on magnets, and in our tests on 54 other crystals with direct gaps over 1.2 eV, it missed the refractive index measured below the gap by 3% on average."}, "notes": ["Spin–orbit coupling, which is left out, splits a partly filled f shell, and may change the gap and this spectrum markedly.", "The onsets share the error of HSE06's gap. We have no test on such magnets, and in our tests on four magnetic dioxides of actinides HSE06 missed the measured gap by 0.3 eV on average.", "Coordinates of k are in the reciprocal axes of the conventional cell.", "The remaining notes are on the crystal's structure and ground state.", "A partly filled 5f shell has several states in r²SCAN, and a calculation can end in one that is up to 0.1 eV per atom above the lowest, with another gap and another ranking of the magnetic orders.", "r²SCAN puts the filled 5f levels of plutonium too high and the empty ones too low, so the real gap may be much wider than r²SCAN's, as it was by 1.5 to 2 eV in our tests of three dioxides.", "With spin–orbit coupling a gap in r²SCAN is usually too narrow, so it needn't be nearer the real one than the gap without.", "r²SCAN can choose the wrong magnetic order, or give one to a crystal that really has none."], "caution": "Some of these results are doubtful; see the notes after them.", "structure": {"cell": {"a": 4.062, "b": 6.223, "c": 9.749, "beta": 110.03}, "sites": [["Li", "2a", 0, 0, 0], ["Pu", "2d", 0.5, 0, 0.5], ["H", "4e", 0.4293, 0.0771, 0.8159], ["F", "4e", -0.0005, 0.698, 0.9534], ["F", "4e", 0.3107, 0.1411, 0.8941], ["F", "4e", 0.4069, 0.5043, 0.7488]], "relaxed_in": "r²SCAN", "starting_structure": "a calculated one from the Alexandria database"}, "values": {"refractive_index_at_long_wavelengths": 1.47, "electronic_permittivity": 2.15, "refractive_index_at_589_nm": 1.48, "refractive_index_at_589_nm_by_polarisation": {"along b": 1.46, "at 51° from c": 1.46, "at 31° from a": 1.51}, "birefringence_at_long_wavelengths": 0.057, "birefringence_at_589_nm": 0.058, "abbe_number": 81, "onset_of_direct_absorption_at_1_per_μm_eV": 4.84, "onset_above_band_gap_eV": 1.05, "onset_of_direct_absorption_at_10_per_μm_eV": 6.75, "direct_absorption_at_589_nm_per_μm": 0, "efficiency_of_an_ideal_solar_cell_0.5_μm_thick_by_direct_absorption_percent": 0.0}, "ground_state": {"method": "r²SCAN", "program": "dft", "energy_above_hull_meV_per_atom": 94, "magnetic_order": "ferromagnetic", "kind_of_order_is_decided_in_this_method": false}, "notes_on_the_results": {"notes": ["Every transition is moved up by 2.73 eV, which makes the least direct gap 3.85 eV, as in HSE06. The band gap in HSE06 is 3.80 eV, and without phonons nothing is absorbed between the two.", "The transition across r²SCAN's least direct gap, at the zone-boundary point k = (0.5, 0, 0), is forbidden or nearly so: its Kane energy 2|p|²/m is under 0.01 eV. No transition at that point up to 3.0 eV higher has a mean Kane energy of 1 eV.", "Direct absorption that is under 1 per μm, but can still matter in a thick piece, begins at the least direct gap of 3.85 eV.", "Some polarisation reaches 1 per μm at 4.10 eV, but from 4.94 to 6.55 eV none does, and only at 6.61 eV do they all. The first polarisation lies along a and the last at 29° from c, 43° apart. In between, the strongest absorption falls back to 0.00 per μm, at 5.50 eV.", "Up to 11 eV, the mean ε₂, smoothed by 0.1 eV, has peaks of 0.65 at 7.0 eV, 0.55 at 7.7 eV and 0.52 at 9.9 eV.", "The shift exceeds the gap that it corrects, so the strength of the absorption near the edge is uncertain. Where that absorption is strong, the index is uncertain too, even at long wavelengths. In a magnet one shift for all transitions is crude, and those within an ion's own shell, which colour many such crystals, are missing. With Pu, spin–orbit coupling could lower the edge by anything from almost nothing to about 1.2 eV, and no value from this spectrum is corrected for that. If p, d or f levels of Pu form a band edge, spin–orbit coupling mixes them, which can brighten a weak or forbidden transition, though not one that parity forbids, and can shrink the spread between polarisations. r²SCAN misplaces the f levels of Pu, so the transitions from or to them are unreliable.", "A weaker band lies below the main absorption, and the onset at 1 per μm may be either's.", "The remaining notes are on the crystal's structure and ground state.", "The ground state's moments on plutonium are the spins alone, without the orbital moments that spin–orbit coupling brings. The real moments on plutonium, and their order, may be quite different, or they may vanish.", "The magnetic order is undecided, since the lowest states are too close to rank with confidence.", "The gap depends on the order: in r²SCAN and on the same k-points, another state, with opposed spins and no net moment, has a gap that is 0.08 eV wider."]}, "run_times": {"this_property": ["HSE06 single point with band energies, 2 runs (20 atoms, 30 k-points, bands at 7 k-points, spin-polarised): 2.2 to 2.6 min each on 16 vCPUs (AMD EPYC).", "PBEsol+U single point, 2 runs (20 atoms, 18 k-points, spin-polarised): 27 to 38 s each on 4 vCPUs (Intel Xeon).", "PBEsol+U search for the lowest filling of the orbitals (20 atoms, 18 k-points, spin-polarised, light settings): 98 s on 4 vCPUs (Intel Xeon).", "r²SCAN single point with independent-particle optics, 2 runs (20 atoms, 160 k-points, spin-polarised): 34 s (1 k-point for the optics, 50 empty bands) and 7.0 min (78 empty bands, k·p interpolation between the k-points) on 16 vCPUs.", "Together these used 3.5 vCPU-hours."]}}